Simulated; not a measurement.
{"formula": "KEu2I5", "space_group": "P2_1/c", "property": "relaxed structure and formation energy", "method": {"name": "r²SCAN+rVV10", "program": "our DFT code"}, "notes": ["A learned potential took the relaxation's first steps, and DFT finished it. No distortion of lower symmetry was looked for, except any that an order of spins or orbitals brings, so the crystal may be unstable against one.", "The values with spin–orbit coupling rest on a further run, with no atom moved and the spins started along c. All the others leave it out. In our tests on six compounds, our DFT code and VASP differed by 0.01 eV per atom on average in the coupling's effect on the formation energy.", "The hull is built from a list of measured and predicted phases of these elements, in the same method. Most of those were relaxed by a learned potential and then loosely by DFT, which in a few left the potential's cell as it was.", "A label such as Eu1 counts that element's sites, in the structure's order.", "The formation energy is relative to bcc K, distorted bcc Eu (antiferromagnetic in r²SCAN+rVV10) and solid I₂.", "Our list of phases has no other structure of this formula, so none was compared.", "r²SCAN can make the volume of a compound of divalent Eu 5% too small.", "With spin–orbit coupling a gap in r²SCAN+rVV10 is usually too narrow, so it needn't be nearer the real one than the gap without.", "r²SCAN+rVV10 can choose the wrong magnetic order, or give one to a crystal that really has none."], "caution": "Some of these results are doubtful; see the notes after them.", "structure": {"cell": {"a": 9.832, "b": 8.87, "c": 14.114, "beta": 89.97}, "sites": [["K", "4e", 0.0055, 0.0461, 0.1709], ["Eu", "4e", 0.2494, 0.5768, 0.0057], ["Eu", "4e", 0.4972, 0.5267, 0.32], ["I", "4e", 0.0407, 0.1744, 0.4119], ["I", "4e", 0.2652, 0.6901, 0.7817], ["I", "4e", 0.2762, 0.1662, 0.6824], ["I", "4e", 0.2783, 0.5401, 0.5019], ["I", "4e", 0.4578, 0.1634, 0.402]], "relaxed_in": "r²SCAN+rVV10", "before_relaxation": {"source": "a calculated one from the Materials Project", "space_group": "P2_1/c", "cell": {"a": 9.957, "b": 8.973, "c": 14.325, "beta": 90.04}, "sites": [["K", "4e", 0.0068, 0.0471, 0.1708], ["Eu", "4e", 0.2505, 0.5742, 0.0054], ["Eu", "4e", 0.4968, 0.5248, 0.32], ["I", "4e", 0.0379, 0.1744, 0.413], ["I", "4e", 0.2673, 0.6892, 0.7833], ["I", "4e", 0.2791, 0.1663, 0.682], ["I", "4e", 0.2807, 0.543, 0.5024], ["I", "4e", 0.4586, 0.1624, 0.4009]]}}, "values": {"formation_energy_eV_per_atom": -1.83, "energy_above_hull_meV_per_atom": 0, "cohesive_energy_eV_per_atom": 3.45, "band_gap_eV": 1.38, "gap_is_direct": true, "least_direct_gap_eV": 1.38, "density_g_per_cm3": 5.28, "volume_Å3_per_atom": 38.46, "magnetic_order": "ferromagnetic", "kind_of_order_is_decided_in_this_method": false, "net_moment_μB_per_formula_unit": 14.0, "formation_energy_with_spin_orbit_eV_per_atom": -1.808, "band_gap_with_spin_orbit_eV": 1.08, "dimensions_of_bonding": 3, "is_polar": false, "nearest_neighbours_Å": {"Eu–I": 3.2, "K–I": 3.53}, "neighbours": {"K": "8 I at 3.53 to 3.94 Å [1 more I at 4.43 Å]", "Eu1": "7 I at 3.20 to 3.41 Å", "Eu2": "8 I at 3.35 to 3.52 Å", "I1": "2 Eu at 3.20 and 3.31 Å and 2 K at 3.53 and 3.60 Å", "I2 and I4": "3 Eu at 3.32 to 3.44 Å and 2 K at 3.61 to 3.71 Å", "I3": "3 Eu (1 at 3.31, 1 at 3.38 and 1 at 3.52 Å) and 2 K at 3.69 and 3.94 Å", "I5": "4 Eu at 3.25 to 3.45 Å"}, "lowest_mixture_of_other_formulas": [{"formula": "KEuI3", "space_group": "Cmcm", "share_of_atoms": 0.625, "formation_energy_eV_per_atom": -1.798, "structure_is_by_analogy": true}, {"formula": "EuI2", "space_group": "Pnma", "share_of_atoms": 0.375, "formation_energy_eV_per_atom": -1.856, "structure_is_from": "the Materials Project"}], "energy_above_that_mixture_meV_per_atom": -11}, "notes_on_the_results": {"notes": ["Through its 7 I, Eu1 shares edges with 6 Eu, and corners with 2 Eu. Through its 8 I, Eu2 shares faces with 2 Eu, edges with 5 Eu, and corners with 2 Eu. That count leaves out K.", "The relaxed crystal is itself among the listed phases, one from the Materials Project, and the Materials Project or the COD lists a sample in its space group.", "The magnetic order is undecided, since the lowest states are too close to rank with confidence.", "The gap depends on the order: in r²SCAN+rVV10 and on the same k-points, another state, with opposed spins and no net moment, has a gap that is 0.06 eV wider.", "The band gap is direct, at Γ. Both edges of the gap belong to the majority spin. r²SCAN puts europium's filled 4f states too high, so the real gap may be much wider than r²SCAN's.", "Its band edges weren't searched for again with spin–orbit coupling, so its gap with that may be too wide."], "on_the_method": {"known_error": "On compounds with a large volume per atom in our tests, it missed measured formation enthalpies by 0.06 eV per atom and volumes by 1.7% on average. Its competing phases and elements may have used any of our builds. Put on one zero, their energies agreed within 0.13 meV per atom in nine of ten, but about one magnetic run in fifty ended in another state."}}, "run_times": {"relaxation_and_ground_state": ["The learned potential PET-OMat, first guess at the structure, which DFT may not use (32 atoms): 9 s on 4 vCPUs (AMD EPYC).", "Our DFT code, r²SCAN+rVV10 single point, 51 runs (spin-polarised): from 13 s to 58 s (both of those: 32 atoms, 8 k-points, light settings) on 16 vCPUs, summing to 23 min.", "Our DFT code, r²SCAN+rVV10 relaxation, 5 runs (spin-polarised): from 58 s (32 atoms, 8 k-points, 6 steps) to 2.8 min (32 atoms, 48 k-points, 2 steps) on 16 vCPUs (AMD EPYC), summing to 8.1 min.", "Our DFT code, r²SCAN+rVV10 single point with band energies, 3 runs (32 atoms, spin-polarised): from 38 s (8 k-points, bands at 13 k-points) to 2.0 min (48 k-points, bands at 32 k-points) on 16 vCPUs (AMD EPYC), summing to 4.0 min.", "Our DFT code, r²SCAN+rVV10+SOC single point with band energies (32 atoms, 8 k-points, bands at 13 k-points): 2.5 min on 16 vCPUs (AMD EPYC).", "Together these used 10 vCPU-hours."]}}